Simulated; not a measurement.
{"formula": "AgScO2", "space_group": "R-3m", "property": "point defect", "of": {"defect": "Cl on O's site"}, "method": {"name": "HSE06 supercell at one k-point, with the atoms held where r²SCAN left them after a search in PBEsol, and corrected for its size", "program": "VASP 6.6.1, with our DFT code for the band gap and the permittivities, and pydefect 0.10.1 for the correction", "known_error": "Twenty donors' levels were 0.13 eV from measured ones on average, but the eight deeper than 0.1 eV were 0.3 off and the worst 1.2."}, "notes": ["Charges from +1 to −1 were calculated, in a supercell of 64 atoms whose images lie 9.7 Å apart. There, at one mean-value k-point, away from Γ, VASP relaxed twelve defect structures with PBEsol, and then, with r²SCAN, the best at each charge that the defect held. A relaxation stops, often at its first step in the second functional, once it is predicted to gain under 4 meV more in the first or 8 meV in the second, and that gain is counted. One that runs out of steps may have up to 50 meV left. The size correction (after Kumagai and Oba) uses a static permittivity of 8.4 to 14.1 by axis.", "Only the nearest neighbours are listed, so longer bonds may be left out.", "The remaining notes are on the crystal's structure and ground state.", "r²SCAN puts Cu's and Ag's filled d levels too high, so such a compound's gap is typically 0.8 to 1.5 eV too narrow, and can close."], "caution": "Some of these results are doubtful; see the notes after them.", "values": {"host_band_gap_eV": 3.51, "stable_charges": null, "transition_levels": [{"charges": "+1/-1", "above_valence_band_eV": null, "below_conduction_band_eV": null}]}, "structure": {"cell": {"a": 3.204, "c": 18.604}, "sites": [["Ag", "3a", 0, 0, 0], ["Sc", "3b", 0, 0, 0.5], ["O", "6c", 0, 0, 0.1116]], "relaxed_in": "r²SCAN", "starting_structure": "a calculated one from the Materials Project"}, "ground_state": {"method": "r²SCAN", "program": "our DFT code", "energy_above_hull_meV_per_atom": 0, "magnetic_order": "none"}, "notes_on_the_results": {"notes": ["VASP then ran HSE06 on two of the defect's structures and on the perfect cell, with the atoms held. Those are the states that were stable in r²SCAN or might become so, and the hybrid hasn't tested any other charge. The valence-band top is the perfect cell's highest level, moved by r²SCAN's step from its k-point to the true top, and the gap of 3.5 eV is HSE06's by our DFT code.", "As the Fermi level rises through the gap, the defect's charge seems to go from +1 to −1. (+1/−1) isn't settled: at a charge of 0, the search for a trapped electron found only one that has at most a quarter of its orbital on any one atom, and whose depth this method can't give. Such a carrier can still be a small polaron that one atom shares with its neighbours. By r²SCAN or r²SCAN+rVV10, with the self-interaction taken out, most that we examined had over two thirds of their orbital on seven atoms. Whatever that state's energy, the charges +1 and −1 cross 3.14 eV above the valence-band top and 0.37 eV below the conduction-band bottom, so the donor level is at least that deep. The charge of −1 may not be stable at all, since the state at a charge of 0 may lie lower.", "Counting from the valence-band top, the study from r²SCAN's energies, in the same gap, has (+1/−1) unsettled at 3.05 eV.", "At a charge of +1, it has 1 Ag at 2.34 Å and 3 Sc at 2.53 to 2.63 Å, where O had 1 Ag at 2.08 Å and 3 Sc at 2.11 Å, and lies 0.5 Å off the site, and one Ag atom has moved 1.1 Å off its site. At a charge of −1, it has 1 Ag at 2.46 Å and 3 Sc at 2.57 to 2.70 Å, where O had 1 Ag at 2.08 Å and 3 Sc at 2.11 Å, and lies 0.6 Å off the site, and one Ag atom has moved 1.5 Å off its site.", "At a charge of −1 the extra electrons spread widely from each of the search's usual starting structures that settled in PBEsol, whose conduction band lies too low. So four distorted starting structures were relaxed again at a k-point where that band lies 0.36 eV higher. The lowest structure that kept those electrons localised was relaxed in r²SCAN at the usual k-point, and kept them there too.", "HSE06 often makes so wide a gap too narrow, by a few tenths of an eV or, in the widest, by over 2 eV, so levels may lie further from one edge or both than is given, and one just inside the true gap may be missed."]}, "run_times": {"this_property": ["Our DFT code, r²SCAN single point (4 atoms, 196 k-points): 5 s on 4 vCPUs (AMD EPYC).", "Our DFT code, HSE06 single point with band energies, 2 runs (4 atoms, 196 k-points): 13 s (bands at 1 k-point) and 21 s (bands at 2 k-points) on 16 vCPUs (AMD EPYC).", "Our DFT code, r²SCAN single point with band energies (4 atoms, 432 k-points, bands at 4 k-points): 6 s on 4 vCPUs (AMD EPYC).", "Our DFT code, r²SCAN DFPT Γ-point phonons, permittivity and Born charges with their ground state (4 atoms, 196 k-points, further k-points of its own for the field's response): 20 s on 4 vCPUs (AMD EPYC).", "pydefect, finite-size charge corrections, 20 runs: 2 to 6 s each on 4 vCPUs, summing to 70 s.", "Its runs, timed or not, include those on the perfect crystal, and the semilocal search for the defect's structures."]}}